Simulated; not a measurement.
{"formula": "VN", "space_group": "Fm-3m", "property": "relaxed structure and ground state", "method": {"name": "r²SCAN-L", "program": "VASP 6.6.1", "in_general": "The crystal is relaxed with density functional theory in VASP, a plane-wave PAW code, using r²SCAN-L, a meta-GGA functional that takes the density's Laplacian in place of the orbitals' kinetic energy, with spin. DFT starts from a learned potential's guess (PET-MAD or PET-OMat) where that lies near the starting structure, and from the starting structure too where the guess goes far. A few collinear magnetic orders are tried wherever a moment survives, and the relaxation keeps the starting symmetry unless such an order lowers it. All this is at 0 K, for perfectly ordered crystals, without zero-point energy, spin–orbit coupling, a Hubbard U or long-range dispersion forces. VASP gives the energies, forces and stresses, and our own optimiser moves the atoms and the cell, with the stress corrected for the finite cutoff. With moments it converges badly in VASP at these settings. In our tests on 16 small magnets a tenth of its runs failed, and only four crystals had a result after four or more hours on 16 CPUs. Four elements that it doesn't take here converged in it to energies that seem too low by over 0.1 eV per atom, and a compound could do the same.", "caveats": ["In our tests this functional took one or more elements, which it isn't run on, to energies that seem too low by over 0.1 eV per atom. A compound could do the same."]}, "values": {"volume_Å3_per_atom": 8.9, "density_g_per_cm3": 6.06, "formation_energy_eV_per_atom": -1.129, "band_gap_eV": 0.0, "magnetic_order": "antiferromagnetic", "net_spin_moment_μB_per_formula_unit": 0.0, "largest_atomic_spin_moment_μB": 0.91}, "structure": {"cell": {"a": 4.145}, "sites": [["V", "4a", 0, 0, 0], ["N", "4b", 0.5, 0.5, 0.5]], "relaxed_in": "r²SCAN-L", "starting_structure": "a measured one from the Crystallography Open Database", "before_relaxation": {"space_group": "Fm-3m", "cell": {"a": 4.133}, "sites": [["V", "4a", 0, 0, 0], ["N", "4b", 0.5, 0.5, 0.5]]}}, "measured": ["Measured at an unlisted temperature: a = 4.133 Å (Sharygin et al., Minerals, 2020; COD 1557477). The relaxed volume is 0.9% larger."], "notes_on_the_results": {"notes": ["Relaxed VN: space group Fm-3m, 2 atoms in the primitive cell, 8.90 Å³ per atom, 6.06 g/cm³", "Neighbours: V has 6 N at 2.07 Å and 12 V at 2.93 Å [VN₆ octahedron]. N has 6 V at 2.07 Å.", "Formation energy: −1.129 eV per atom, from bcc V (space group Im-3m) and N₂ molecules.", "Magnetism: antiferromagnetic, with no net moment. Spins are opposed in 2/3 of the V–V pairs at 2.93 Å and in none at 4.14 Å. The spins form alternating (100) layers, 2.1 Å apart. The pairs that N bridges at over 140° are V–N–V at 4.14 Å (180°), all parallel. The moments within atomic spheres, whose radii are about 0.4 of each atom's shortest bond and so grow with it, are V ±0.91 μB.", "This is the lowest state found from six collinear starts. On the structure relaxed from parallel spins, rougher runs with fewer k-points give the states these energies in meV per V, by the share of V–V pairs that are opposed: this order (2/3 at 2.91 Å and none at 4.11 Å), −55; 2/3 at 2.91 Å and 1/3 at 4.11 Å, −38; no moments, 0. With each relaxed and with the full k-points, this state lies 66 meV per V below the state without moments.", "This order strains the crystal by up to 1.7%, which is averaged out in the structure above. Before that averaging, V has 6 N (4 at 2.05 and 2 at 2.11 Å).", "Band gap (r²SCAN-L): none, so it is a metal. The density of states at the Fermi level, averaged over about 0.1 eV, is 0.86 per eV per atom."]}, "run_times": {"this_calculation": ["VASP, r²SCAN-L single point, 10 runs (light settings): from 18 s (2 atoms, 7×7×7 k-mesh, spin-polarised) to 8.6 min (8 atoms, 864 k-points, spin-polarised) on 4 vCPUs, summing to 14 min.", "The learned potential PET-OMat, finite-difference Hessian to precondition DFT's relaxation, 6 runs: from 6 s to 11 s (both of those: 2 atoms) on 4 vCPUs (AMD EPYC), summing to 48 s.", "VASP, r²SCAN-L relaxation, 5 runs: from 37 s (2 atoms, 14×14×14 k-mesh, 2 steps) to 2.4 min (4 atoms, 500 k-points, spin-polarised, 3 steps) on 4 vCPUs, summing to 7.2 min.", "VASP, r²SCAN-L relaxation (4 atoms, 2,916 k-points, spin-polarised, 3 steps): 2.8 min on 16 vCPUs (Intel Xeon).", "VASP, r²SCAN-L single point with band energies (4 atoms, 2,916 k-points, bands at 288 k-points, spin-polarised): 3.2 min on 16 vCPUs (AMD EPYC).", "Together these used 3.1 vCPU-hours."]}}